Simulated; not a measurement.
{"material": "amorphous Ca₂Nb₂O₇ on Si", "family": "amorphous insulators on silicon, germanium and other cubic channels", "design": {"channel": "Si", "host": "Ca", "guest": "Nb", "share": 0.5, "nitrogen": 0}, "what": "one periodic stack of amorphous Ca₂Nb₂O₇ and Si(001), with two interfaces", "formula": "Ca20Nb20O86Si88", "method": "A stack is periodic, with two abrupt interfaces on Si(001), and has no native oxide, interlayer, hydrogen or fixed charge. The insulator has just enough extra anions to take the electrons of the faces' cut bonds. The insulator was melted and quenched between the faces by the learned potential PET-MAD, with every mass set to 25 u, under restraints that keep the channel whole, its back bonds free of anions, the anions apart and the film unpolarised. Then r²SCAN relaxed it for up to about eight steps at one k-point, with the channel's inner planes held, and lined up the two sides by the potentials at their atoms. The insulator's edges are medians over 6 cells of the glass alone, which PET-MAD quenched and r²SCAN relaxed. They are from PBE0 with 1/ε∞ of exact exchange, in one snapshot of PET-MAD's zero-point and 300 K vibrations. The channel's edges are HSE06's at r²SCAN's lattice, with the valence edge raised as spin–orbit coupling raises r²SCAN's. The code is our DFT code, but for the channel's lattice and spin–orbit shift and the glass's ε∞, which are VASP's.", "check_against_measurements": {"summary": "This method failed its check, against internal photoemission from one group on 12 channels and photoemission from seven groups on silicon. Between channels, a change in the insulator's conduction edge over the channel's valence edge was 0.68 eV off (root mean square), where 0.5 was allowed and predicting no change gives 0.70. A change of insulator was 0.69 eV off for electrons, against 0.64, and 0.87 for holes, against 0.92. Without silica, both were about twice as far off as predicting no change. Against internal photoemission, the conduction edges of insulators other than silica lay 0.5 eV too low on silicon, on average, and 0.5 eV too high on germanium. Barriers for holes were 0.7 eV too high on average, and Al₂O₃'s and HfO₂'s on silicon 0.9 to 2.3 eV too high. Nine of the alloy channels weren't compared, SiGe among them. The channel's gap, which the barrier for electrons subtracts, is unchecked, as are the density, the permittivity and the bonds.", "properties": {}}, "caveats": ["The potential feels no long-range field, and it sets where the ions near the interface end up, and so the interface's dipole. Melting eight pairs again in r²SCAN moved their mean barriers by up to 0.7 eV, and the standard errors leave that out.", "A stack has a gap if r²SCAN gives it over 0.3 eV at its one k-point. The others are averaged in, and the mean is unsound if they are the majority.", "By our own rule, a cell is partly crystallised if its cations' strongest Bragg peak is over half a perfect crystal's. Glassy ones have 0.15 to 0.4 of it, and some lie between.", "The hybrid's gaps of these glasses can miss those of real films by about 2 eV either way. Silica's is 9.9 eV against a measured 8.9 (Afanas'ev and Stesmans, 2000)."], "this_stack": {"electron_barrier_ev": 1.187, "hole_barrier_ev": 3.698, "r2scan_gap_at_one_k_point_ev": 0.983}, "mean_of_all_stacks": {"electron_barrier_ev": 1.022, "hole_barrier_ev": 3.863, "percent_with_a_gap": 80.0}, "partly_crystallised": false, "strongest_bragg_peak_of_the_cations": 0.322, "mean_atom_of_the_channel_faces": {"bonds_to_insulator_anions": 2.0, "bonds_to_insulator_cations": 0.0, "bonds_along_the_face": 0.0, "share_with_under_four_bonds": 0.0}, "largest_force_left_ev_angstrom": 0.055, "quench_ps": 13.8, "structure_from_learned_potential": {"lattice_angstrom": [[10.88, 0.0, 0.0], [0.0, 10.88, 0.0], [0.0, 0.0, 32.569]], "sites_fractional": [["Si", 0.015, 0.0281, 0.4199], ["Si", 0.2203, 0.2408, 0.417], ["Si", 0.9778, 0.4785, 0.4166], ["Si", 0.2642, 0.7725, 0.4191], ["Si", 0.481, 0.985, 0.4198], ["Si", 0.7704, 0.265, 0.4213], ["Si", 0.5209, 0.5206, 0.4233], ["Si", 0.7273, 0.7311, 0.4225], ["Si", 0.1176, 0.3757, 0.3729], ["Si", 0.3726, 0.1295, 0.3785], ["Si", 0.1215, 0.8805, 0.3781], ["Si", 0.3754, 0.6243, 0.3794], ["Si", 0.6274, 0.3778, 0.3798], ["Si", 0.8732, 0.1275, 0.3763], ["Si", 0.6238, 0.8736, 0.3788], ["Si", 0.8671, 0.6253, 0.3782], ["Si", 0.9966, 0.2473, 0.3326], ["Si", 0.2501, 0.0014, 0.335], ["Si", 0.9979, 0.7498, 0.3363], ["Si", 0.2513, 0.5019, 0.335], ["Si", 0.5013, 0.2528, 0.3364], ["Si", 0.7485, 0.9985, 0.3357], ["Si", 0.4986, 0.75, 0.3354], ["Si", 0.7484, 0.4993, 0.3348], ["Si", 0.125, 0.125, 0.2923], ["Si", 0.375, 0.375, 0.2923], ["Si", 0.125, 0.625, 0.2923], ["Si", 0.375, 0.875, 0.2923], ["Si", 0.625, 0.125, 0.2923], ["Si", 0.875, 0.375, 0.2923], ["Si", 0.625, 0.625, 0.2923], ["Si", 0.875, 0.875, 0.2923], ["Si", 0.0, 0.0, 0.2505], ["Si", 0.25, 0.25, 0.2505], ["Si", 0.0, 0.5, 0.2505], ["Si", 0.25, 0.75, 0.2505], ["Si", 0.5, 0.0, 0.2505], ["Si", 0.75, 0.25, 0.2505], ["Si", 0.5, 0.5, 0.2505], ["Si", 0.75, 0.75, 0.2505], ["Si", 0.125, 0.375, 0.2088], ["Si", 0.375, 0.125, 0.2088], ["Si", 0.125, 0.875, 0.2088], ["Si", 0.375, 0.625, 0.2088], ["Si", 0.625, 0.375, 0.2088], ["Si", 0.875, 0.125, 0.2088], ["Si", 0.625, 0.875, 0.2088], ["Si", 0.875, 0.625, 0.2088], ["Si", 0.0, 0.25, 0.167], ["Si", 0.25, 0.0, 0.167], ["Si", 0.0, 0.75, 0.167], ["Si", 0.25, 0.5, 0.167], ["Si", 0.5, 0.25, 0.167], ["Si", 0.75, 0.0, 0.167], ["Si", 0.5, 0.75, 0.167], ["Si", 0.75, 0.5, 0.167], ["Si", 0.125, 0.125, 0.1253], ["Si", 0.375, 0.375, 0.1253], ["Si", 0.125, 0.625, 0.1253], ["Si", 0.375, 0.875, 0.1253], ["Si", 0.625, 0.125, 0.1253], ["Si", 0.875, 0.375, 0.1253], ["Si", 0.625, 0.625, 0.1253], ["Si", 0.875, 0.875, 0.1253], ["Si", 0.0036, 0.9986, 0.0825], ["Si", 0.2505, 0.249, 0.0823], ["Si", 0.0003, 0.5002, 0.0839], ["Si", 0.2494, 0.7514, 0.0833], ["Si", 0.4982, 0.9991, 0.0842], ["Si", 0.7512, 0.2494, 0.0837], ["Si", 0.4992, 0.4999, 0.0824], ["Si", 0.7519, 0.7474, 0.0832], ["Si", 0.1208, 0.3727, 0.0417], ["Si", 0.3748, 0.1209, 0.0406], ["Si", 0.1294, 0.8768, 0.0393], ["Si", 0.3719, 0.6254, 0.0415], ["Si", 0.6238, 0.3715, 0.0414], ["Si", 0.8802, 0.1257, 0.0422], ["Si", 0.6202, 0.869, 0.0438], ["Si", 0.8805, 0.6269, 0.0408], ["Si", 0.9826, 0.2664, 0.9972], ["Si", 0.2759, 0.9769, 0.9961], ["Si", 0.0237, 0.7343, 0.9977], ["Si", 0.2241, 0.5182, 0.0015], ["Si", 0.5219, 0.2222, 0.9997], ["Si", 0.7339, 0.0103, 0.0068], ["Si", 0.4836, 0.7642, 0.9991], ["Si", 0.7754, 0.4753, 0.0033], ["O", 0.0489, 0.5217, 0.4575], ["O", 0.8831, 0.4113, 0.534], ["O", 0.9855, 0.0768, 0.6312], ["O", 0.4972, 0.6031, 0.7658], ["O", 0.0848, 0.0468, 0.8778], ["Ca", 0.9876, 0.7849, 0.4889], ["O", 0.5096, 0.0284, 0.4667], ["O", 0.8849, 0.364, 0.4341], ["O", 0.0404, 0.1533, 0.5361], ["O", 0.349, 0.2513, 0.8191], ["O", 0.2197, 0.9209, 0.8335], ["Ca", 0.7643, 0.0053, 0.4928], ["O", 0.1152, 0.139, 0.4332], ["O", 0.1005, 0.5574, 0.8475], ["Ca", 0.6859, 0.4913, 0.5486], ["O", 0.5707, 0.523, 0.6074], ["Nb", 0.6206, 0.2237, 0.5833], ["Ca", 0.5555, 0.8177, 0.7829], ["Nb", 0.9499, 0.9436, 0.6614], ["O", 0.1265, 0.6276, 0.9869], ["Ca", 0.2497, 0.5189, 0.4787], ["O", 0.7865, 0.791, 0.4625], ["O", 0.6034, 0.4643, 0.8138], ["O", 0.3811, 0.8714, 0.9875], ["O", 0.8776, 0.0005, 0.7939], ["O", 0.3304, 0.6586, 0.599], ["O", 0.4155, 0.5955, 0.6823], ["O", 0.7378, 0.3246, 0.6071], ["Ca", 0.3566, 0.6233, 0.9221], ["Nb", 0.192, 0.4187, 0.8433], ["O", 0.4498, 0.3819, 0.7369], ["O", 0.8827, 0.4513, 0.794], ["Nb", 0.317, 0.1943, 0.6329], ["Ca", 0.1265, 0.4021, 0.6632], ["O", 0.2809, 0.46, 0.9604], ["O", 0.3303, 0.3912, 0.6309], ["Nb", 0.9655, 0.2001, 0.8899], ["O", 0.7851, 0.5535, 0.8774], ["O", 0.2134, 0.4461, 0.7261], ["Ca", 0.0344, 0.3063, 0.4887], ["O", 0.9135, 0.7773, 0.71], ["O", 0.462, 0.4646, 0.4648], ["O", 0.722, 0.5369, 0.9615], ["Nb", 0.0906, 0.7375, 0.7146], ["Nb", 0.6125, 0.4215, 0.7527], ["O", 0.8293, 0.2884, 0.905], ["O", 0.5369, 0.5714, 0.8862], ["O", 0.5271, 0.6994, 0.9571], ["O", 0.5599, 0.318, 0.5409], ["O", 0.8582, 0.0502, 0.9012], ["Nb", 0.6781, 0.6213, 0.913], ["Ca", 0.7811, 0.4934, 0.6474], ["Ca", 0.6728, 0.1565, 0.921], ["Ca", 0.9038, 0.6498, 0.8284], ["O", 0.3413, 0.4718, 0.87], ["Nb", 0.001, 0.5058, 0.5609], ["O", 0.9755, 0.7945, 0.9545], ["O", 0.8064, 0.8766, 0.6321], ["O", 0.6752, 0.9116, 0.7366], ["Ca", 0.3328, 0.9231, 0.4975], ["O", 0.6942, 0.4902, 0.7102], ["O", 0.1845, 0.9202, 0.5472], ["Ca", 0.8836, 0.1804, 0.7551], ["O", 0.9569, 0.8304, 0.8677], ["O", 0.4269, 0.7177, 0.8328], ["O", 0.1067, 0.6218, 0.6764], ["Ca", 0.2192, 0.8301, 0.6135], ["O", 0.1372, 0.4443, 0.5351], ["O", 0.6988, 0.2823, 0.7658], ["O", 0.8951, 0.0185, 0.7103], ["Ca", 0.4659, 0.2471, 0.4819], ["Nb", 0.875, 0.8797, 0.9141], ["Nb", 0.1864, 0.0904, 0.5578], ["O", 0.1291, 0.3066, 0.8825], ["O", 0.806, 0.6194, 0.5903], ["Nb", 0.2366, 0.9577, 0.891], ["O", 0.2559, 0.3105, 0.4594], ["Nb", 0.3478, 0.5525, 0.7347], ["O", 0.1184, 0.8848, 0.6837], ["O", 0.8752, 0.3706, 0.9901], ["O", 0.3152, 0.1236, 0.5232], ["Nb", 0.4565, 0.5533, 0.8284], ["O", 0.3706, 0.88, 0.4292], ["O", 0.4776, 0.2497, 0.9538], ["O", 0.7193, 0.1085, 0.5603], ["O", 0.0388, 0.6204, 0.7622], ["O", 0.222, 0.7395, 0.4662], ["O", 0.2866, 0.0331, 0.6116], ["O", 0.3813, 0.059, 0.886], ["O", 0.9608, 0.9785, 0.4624], ["Nb", 0.0515, 0.9896, 0.812], ["O", 0.6239, 0.6259, 0.4363], ["Nb", 0.8753, 0.781, 0.5873], ["O", 0.2513, 0.8013, 0.9072], ["Ca", 0.2707, 0.2479, 0.7537], ["O", 0.2332, 0.032, 0.9517], ["O", 0.9323, 0.2108, 0.8353], ["Nb", 0.4571, 0.1324, 0.838], ["O", 0.8512, 0.8694, 0.5408], ["O", 0.0404, 0.2211, 0.9541], ["O", 0.9708, 0.3594, 0.7145], ["O", 0.4942, 0.1821, 0.6218], ["O", 0.7174, 0.2006, 0.4617], ["Ca", 0.9204, 0.2237, 0.5883], ["Ca", 0.2654, 0.2588, 0.9382], ["O", 0.9841, 0.4355, 0.614], ["Nb", 0.0161, 0.4501, 0.7602], ["O", 0.4848, 0.0113, 0.8017], ["Ca", 0.2082, 0.7232, 0.8112], ["O", 0.3028, 0.519, 0.7977], ["O", 0.0558, 0.846, 0.7794], ["O", 0.0062, 0.6753, 0.5492], ["O", 0.6021, 0.1988, 0.858], ["O", 0.6361, 0.1206, 0.9916], ["O", 0.0202, 0.8154, 0.6165], ["O", 0.7681, 0.76, 0.7915], ["O", 0.7822, 0.9474, 0.9659], ["O", 0.1787, 0.2334, 0.5996], ["Ca", 0.7569, 0.3457, 0.8399], ["O", 0.7289, 0.7881, 0.9051], ["Nb", 0.4147, 0.541, 0.627], ["Nb", 0.8257, 0.8739, 0.7533], ["O", 0.1207, 0.3492, 0.7937], ["O", 0.1091, 0.104, 0.7782], ["O", 0.2629, 0.2006, 0.6848], ["O", 0.2602, 0.7071, 0.7413]]}, "structure_after_r2scan": {"lattice_angstrom": [[10.88, 0.0, 0.0], [0.0, 10.88, 0.0], [0.0, 0.0, 32.569]], "sites_fractional": [["Si", 0.013, 0.0309, 0.4184], ["Si", 0.2219, 0.2396, 0.4159], ["Si", 0.9786, 0.4758, 0.415], ["Si", 0.2639, 0.7738, 0.4178], ["Si", 0.4834, 0.9816, 0.4177], ["Si", 0.7675, 0.2678, 0.4188], ["Si", 0.5212, 0.5221, 0.4212], ["Si", 0.728, 0.7303, 0.4207], ["Si", 0.1187, 0.3738, 0.3718], ["Si", 0.3751, 0.1294, 0.3782], ["Si", 0.1201, 0.8812, 0.3777], ["Si", 0.3739, 0.625, 0.3786], ["Si", 0.6267, 0.3809, 0.3781], ["Si", 0.8713, 0.1284, 0.3753], ["Si", 0.6251, 0.8724, 0.3772], ["Si", 0.8692, 0.6247, 0.3777], ["Si", 0.9961, 0.2469, 0.3319], ["Si", 0.2504, 0.0014, 0.3349], ["Si", 0.9985, 0.7499, 0.3357], ["Si", 0.251, 0.5015, 0.3344], ["Si", 0.5018, 0.2531, 0.3357], ["Si", 0.7487, 0.9985, 0.3347], ["Si", 0.4982, 0.7494, 0.3347], ["Si", 0.7497, 0.5006, 0.334], ["Si", 0.125, 0.125, 0.2923], ["Si", 0.375, 0.375, 0.2923], ["Si", 0.125, 0.625, 0.2923], ["Si", 0.375, 0.875, 0.2923], ["Si", 0.625, 0.125, 0.2923], ["Si", 0.875, 0.375, 0.2923], ["Si", 0.625, 0.625, 0.2923], ["Si", 0.875, 0.875, 0.2923], ["Si", 0.0, 0.0, 0.2505], ["Si", 0.25, 0.25, 0.2505], ["Si", 0.0, 0.5, 0.2505], ["Si", 0.25, 0.75, 0.2505], ["Si", 0.5, 0.0, 0.2505], ["Si", 0.75, 0.25, 0.2505], ["Si", 0.5, 0.5, 0.2505], ["Si", 0.75, 0.75, 0.2505], ["Si", 0.125, 0.375, 0.2088], ["Si", 0.375, 0.125, 0.2088], ["Si", 0.125, 0.875, 0.2088], ["Si", 0.375, 0.625, 0.2088], ["Si", 0.625, 0.375, 0.2088], ["Si", 0.875, 0.125, 0.2088], ["Si", 0.625, 0.875, 0.2088], ["Si", 0.875, 0.625, 0.2088], ["Si", 0.0, 0.25, 0.167], ["Si", 0.25, 0.0, 0.167], ["Si", 0.0, 0.75, 0.167], ["Si", 0.25, 0.5, 0.167], ["Si", 0.5, 0.25, 0.167], ["Si", 0.75, 0.0, 0.167], ["Si", 0.5, 0.75, 0.167], ["Si", 0.75, 0.5, 0.167], ["Si", 0.125, 0.125, 0.1253], ["Si", 0.375, 0.375, 0.1253], ["Si", 0.125, 0.625, 0.1253], ["Si", 0.375, 0.875, 0.1253], ["Si", 0.625, 0.125, 0.1253], ["Si", 0.875, 0.375, 0.1253], ["Si", 0.625, 0.625, 0.1253], ["Si", 0.875, 0.875, 0.1253], ["Si", 0.0044, 0.9984, 0.0824], ["Si", 0.2511, 0.248, 0.0821], ["Si", 0.001, 0.4992, 0.0839], ["Si", 0.2516, 0.7505, 0.0831], ["Si", 0.4992, 0.9985, 0.0836], ["Si", 0.752, 0.2485, 0.0834], ["Si", 0.5003, 0.4994, 0.0824], ["Si", 0.7525, 0.7471, 0.0831], ["Si", 0.1226, 0.3727, 0.0413], ["Si", 0.3751, 0.1206, 0.0395], ["Si", 0.1315, 0.8767, 0.0391], ["Si", 0.375, 0.6256, 0.0407], ["Si", 0.6245, 0.3715, 0.0409], ["Si", 0.882, 0.1253, 0.0413], ["Si", 0.6243, 0.8704, 0.0428], ["Si", 0.8801, 0.6248, 0.0408], ["Si", 0.9849, 0.2668, 0.9969], ["Si", 0.2793, 0.9728, 0.995], ["Si", 0.0255, 0.7319, 0.9995], ["Si", 0.2249, 0.5199, 0.0014], ["Si", 0.5221, 0.2245, 0.999], ["Si", 0.7346, 0.0138, 0.0051], ["Si", 0.4886, 0.7651, 0.999], ["Si", 0.7778, 0.4722, 0.003], ["O", 0.0518, 0.5173, 0.4559], ["O", 0.8919, 0.4168, 0.5315], ["O", 0.9966, 0.0749, 0.6279], ["O", 0.5192, 0.6053, 0.7627], ["O", 0.1035, 0.0513, 0.8738], ["Ca", 0.9886, 0.7926, 0.4864], ["O", 0.5206, 0.018, 0.4648], ["O", 0.8835, 0.3634, 0.4328], ["O", 0.0502, 0.1543, 0.5341], ["O", 0.3614, 0.2564, 0.8207], ["O", 0.2332, 0.9214, 0.8312], ["Ca", 0.7497, 0.0016, 0.4881], ["O", 0.1146, 0.1399, 0.4317], ["O", 0.1148, 0.5524, 0.8441], ["Ca", 0.6933, 0.4878, 0.5437], ["O", 0.5817, 0.512, 0.6055], ["Nb", 0.6197, 0.219, 0.5791], ["Ca", 0.5722, 0.8268, 0.7796], ["Nb", 0.9623, 0.9437, 0.6593], ["O", 0.1269, 0.6277, 0.9855], ["Ca", 0.2543, 0.5194, 0.4761], ["O", 0.7869, 0.79, 0.461], ["O", 0.6175, 0.468, 0.8129], ["O", 0.3846, 0.8686, 0.985], ["O", 0.897, 0.0056, 0.7927], ["O", 0.3515, 0.6651, 0.5964], ["O", 0.4304, 0.5965, 0.6802], ["O", 0.7526, 0.3075, 0.6007], ["Ca", 0.3663, 0.6209, 0.924], ["Nb", 0.2118, 0.416, 0.8433], ["O", 0.467, 0.3841, 0.7354], ["O", 0.8977, 0.4571, 0.7948], ["Nb", 0.3184, 0.2019, 0.6308], ["Ca", 0.1357, 0.417, 0.6637], ["O", 0.2815, 0.4622, 0.9598], ["O", 0.3311, 0.4002, 0.6283], ["Nb", 0.9811, 0.2011, 0.8888], ["O", 0.7916, 0.5546, 0.8782], ["O", 0.2321, 0.451, 0.7253], ["Ca", 0.0405, 0.3074, 0.4867], ["O", 0.9335, 0.7804, 0.7083], ["O", 0.4648, 0.4636, 0.4628], ["O", 0.7235, 0.5318, 0.9608], ["Nb", 0.1113, 0.745, 0.7135], ["Nb", 0.6283, 0.4267, 0.7511], ["O", 0.8423, 0.2859, 0.9029], ["O", 0.5462, 0.5842, 0.8848], ["O", 0.5386, 0.7031, 0.9568], ["O", 0.564, 0.322, 0.5382], ["O", 0.8782, 0.0496, 0.8977], ["Nb", 0.6861, 0.626, 0.9139], ["Ca", 0.7752, 0.4869, 0.6415], ["Ca", 0.6907, 0.1484, 0.9214], ["Ca", 0.9145, 0.6501, 0.8311], ["O", 0.3563, 0.4803, 0.8688], ["Nb", 0.0062, 0.5131, 0.559], ["O", 0.972, 0.7955, 0.9571], ["O", 0.8164, 0.8787, 0.6309], ["O", 0.7004, 0.9165, 0.7353], ["Ca", 0.3466, 0.9152, 0.4973], ["O", 0.708, 0.4872, 0.7067], ["O", 0.1946, 0.9191, 0.5456], ["Ca", 0.8978, 0.184, 0.7534], ["O", 0.9719, 0.8261, 0.8695], ["O", 0.4453, 0.7262, 0.8274], ["O", 0.1324, 0.632, 0.6742], ["Ca", 0.2296, 0.8322, 0.6126], ["O", 0.1428, 0.4511, 0.5343], ["O", 0.7145, 0.288, 0.7654], ["O", 0.9135, 0.0219, 0.7082], ["Ca", 0.4796, 0.2449, 0.4784], ["Nb", 0.8854, 0.8809, 0.9141], ["Nb", 0.1964, 0.0891, 0.5551], ["O", 0.1454, 0.3078, 0.8827], ["O", 0.8105, 0.6216, 0.5864], ["Nb", 0.2511, 0.9538, 0.8898], ["O", 0.2571, 0.3105, 0.4581], ["Nb", 0.3652, 0.5573, 0.7337], ["O", 0.1349, 0.8893, 0.681], ["O", 0.8766, 0.3685, 0.9877], ["O", 0.3236, 0.1197, 0.5201], ["Nb", 0.4741, 0.5617, 0.8274], ["O", 0.3706, 0.8807, 0.4279], ["O", 0.4761, 0.2525, 0.9531], ["O", 0.6746, 0.0865, 0.5521], ["O", 0.0589, 0.6236, 0.7601], ["O", 0.2238, 0.7397, 0.465], ["O", 0.2907, 0.0387, 0.6096], ["O", 0.4006, 0.0451, 0.8831], ["O", 0.9534, 0.9842, 0.4606], ["Nb", 0.0712, 0.9981, 0.8107], ["O", 0.6235, 0.6273, 0.435], ["Nb", 0.8813, 0.7837, 0.5852], ["O", 0.2639, 0.7943, 0.9021], ["Ca", 0.2896, 0.2515, 0.7523], ["O", 0.2373, 0.0242, 0.9492], ["O", 0.9508, 0.2141, 0.8338], ["Nb", 0.4709, 0.1338, 0.8374], ["O", 0.8525, 0.8734, 0.5396], ["O", 0.0457, 0.2207, 0.9537], ["O", 0.9892, 0.3631, 0.7166], ["O", 0.4933, 0.1949, 0.6194], ["O", 0.7061, 0.206, 0.4588], ["Ca", 0.9513, 0.2365, 0.5892], ["Ca", 0.2668, 0.2608, 0.9427], ["O", 0.9919, 0.4435, 0.6129], ["Nb", 0.0335, 0.454, 0.7621], ["O", 0.4991, 0.0236, 0.7974], ["Ca", 0.221, 0.7243, 0.8105], ["O", 0.3227, 0.5224, 0.7962], ["O", 0.0704, 0.8522, 0.777], ["O", 0.0112, 0.6821, 0.5467], ["O", 0.6164, 0.1955, 0.8579], ["O", 0.6362, 0.124, 0.9907], ["O", 0.029, 0.8164, 0.6141], ["O", 0.7881, 0.7628, 0.7904], ["O", 0.7791, 0.9659, 0.9608], ["O", 0.1841, 0.2389, 0.5958], ["Ca", 0.7684, 0.3456, 0.8394], ["O", 0.7394, 0.791, 0.9033], ["Nb", 0.4262, 0.5431, 0.6249], ["Nb", 0.8497, 0.876, 0.7529], ["O", 0.1415, 0.35, 0.7928], ["O", 0.1311, 0.1075, 0.776], ["O", 0.2639, 0.212, 0.6828], ["O", 0.2805, 0.7134, 0.7404]]}, "definitions": "The barrier for holes is the channel's valence edge less the insulator's, and that for electrons is the insulator's conduction edge less the channel's. By our own rule, the glass's valence edge passes over one filled level for every 20 anions, which in oxides usually puts it 0.2 to 0.7 eV under the highest, and with nitrogen can put it further. Its conduction edge passes over up to as many empty levels that are spread over fewer than ten atoms.", "run_times": ["r²SCAN and HSE06 on the channel's crystal in our DFT code (8 atoms): 26 s on 16 vCPUs (Intel Xeon).", "melt, quench and vibrations of the glass with PET-MAD, 6 runs (99 atoms): 1,328 to 2,521 s each on 4 vCPUs (AMD EPYC, Intel Xeon).", "r²SCAN relaxation of the glass in our DFT code, 6 runs (99 atoms): 115 to 807 s each on 16 vCPUs (AMD EPYC, Intel Xeon).", "levels of the glass in our DFT code, once with HSE06 and twice with dielectric-dependent PBE0, 6 runs (99 atoms): 326 to 483 s each on 16 vCPUs (AMD EPYC, Intel Xeon).", "melt and quench of the insulator on the channel with PET-MAD, 10 runs (214 atoms): 561 to 1,472 s each on 16 vCPUs (AMD EPYC, Intel Xeon).", "r²SCAN relaxation of the stack in our DFT code, 10 runs (214 atoms): 113 to 290 s each on 16 vCPUs (AMD EPYC, Intel Xeon)."]}